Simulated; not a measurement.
{"material": "P6₃/mmc Ta₄AlC₃(0001) on Pnma TiSi(001)", "family": "joints between two conductors", "design": {"substrate": "TiSi", "film": "Ta4AlC3", "fit": 1}, "method": "One abrupt interface between two stoichiometric slabs in vacuum, at 0 K, with the film strained to the substrate. Each crystal was relaxed beforehand in r²SCAN+rVV10 in VASP. The learned potential PET-MAD ranked its faces and endings, and with D3 chose the arrangement, and but for a ferromagnet set the film's thinning and inner displacements and each slab's far face, which DFT holds as they are. r²SCAN+rVV10 in our DFT code (PAW, 480 eV, dipole correction) relaxed up to 6 Å on each side of the interface, and the same atoms of each slab alone, for up to three pairs of endings. The values are those of the pair with the highest work of separation less what its two cuts cost in the potential.", "check_against_measurements": {"summary": "The works were compared with published values for 30 pairs. The 6 pairs of solid elements, whose values rest on estimated surface energies, were 0.27 J/m² off (root mean square), but the 24 of a metal on a carbide, nitride or boride, mostly measured as liquid drops and then raised by 28% (the median by which the solid metals' calculated surface energies exceed their liquids' measured surface tensions), were 1.3 J/m² too high on average, and their differences hardly beat predicting none (1.15 against 1.26 J/m²). The work functions of 41 faces, nearly all of elements, were 0.31 eV off, and 0.11 eV too low on average. Works between other compounds, and the distance, are unchecked. About a fifth of the library was added after this comparison: most of its magnets, ordered alloys and semimetals, every crystal of over 24 atoms, and those with Pr, Nd or a noble gas.", "properties": {"work of separation": {"bar": "missed, with an error in a change of 1.18 J/m², against a bar of 0.45 and 1.44 for predicting no change", "least_change_taken_as_resolved": "1.45 J/m²"}, "contact potential": {"bar": "missed, with an error in a change of 0.41 eV, against a bar of 0.30 and 0.82 for predicting no change", "least_change_taken_as_resolved": "0.45 eV"}}}, "warnings": ["Nothing tests whether the two crystals would react, or whether this interface could be grown. Other faces, endings or oxygen contents can give very different values."], "caution": "Some of these results are doubtful; see the notes after them.", "substrate": {"formula": "TiSi", "space_group": "Pnma", "lattice_lengths_A": [6.5, 3.627, 4.988], "face": "(001)", "cells_in_the_ending": 1, "outer_planes_before_relaxing": "TiSi, TiSi at 1.2 Å, TiSi at 2.5 Å", "bare_work_function_eV": 3.98}, "film": {"formula": "Ta4AlC3", "space_group": "P6_3/mmc", "lattice_lengths_A": [3.118, 3.118, 24.13], "face": "(0001)", "cells_in_the_ending": 1, "outer_planes_before_relaxing": "Ta, C at 1.2 Å, Ta at 2.5 Å", "bare_work_function_eV": 4.93}, "fit": "8 cells of Ta₄AlC₃(0001) on 3 of TiSi(001), with [11-20] along [100], in 70.7 Å² and 124 atoms; the film is strained by +4.2% and +0.7% in the plane and −2.1% along its normal", "values": {"work_of_separation_J_per_m2": 3.77, "shortest_distance_across_A": 2.53, "contact_potential_eV": 0.95}, "standard_errors": {}, "definitions": {"work_of_separation_J_per_m2": "The energy to part the interface into two relaxed slabs, with the film still strained.", "shortest_distance_across_A": "The shortest distance between an atom of the substrate and one of the film.", "contact_potential_eV": "The film's work function less the substrate's, on the bare faces that join."}, "search": ["the learned potential PET-MAD, with D3's dispersion, relaxed 32 placings of 2 pairs of endings, and has a work of separation of 4.40 J/m² for this one", "TiSi ends, before relaxing and in one cell of its face, in TiSi, TiSi at 1.2 Å, TiSi at 2.5 Å", "Ta₄AlC₃ ends, before relaxing and in one cell of its face, in Ta, C at 1.2 Å, Ta at 2.5 Å"], "other_endings": [], "bonding": "shortest distance across 2.53 Å (Ta–Si, the film's atom first); contacts within 1.17 times their covalent radii and 0.7 Å of both atoms' shortest: Ta–Si 21.2 per nm² at 2.53–3.13 Å, Ta–Ti 8.5 per nm² at 2.70–3.08 Å", "structure": {"cell_A": [[0.0, 6.5, 0.0], [-10.881, 0.0, 0.0], [0.0, 0.0, 35.84]], "symbols": "Ti Si Si Ti Ti Si Si Ti Ti Si Si Ti Ti Si Si Ti Ti Si Si Ti Ti Si Si Ti Ti Si Si Ti Ti Si Si Ti Ti Si Si Ti Ti Si Si Ti Ti Si Si Ti Ti Si Si Ti Ti Si Si Ti Ti Si Si Ti Ti Si Si Ti Al Ta C Ta C Ta C Ta Al Ta C Ta C Ta C Ta Al Ta C Ta C Ta C Ta Al Ta C Ta C Ta C Ta Al Ta C Ta C Ta C Ta Al Ta C Ta C Ta C Ta Al Ta C Ta C Ta C Ta Al Ta C Ta C Ta C Ta", "substrate_atoms": 60, "positions_from_the_learned_potential_A": [[-6.35, 1.91, 6.65], [-4.53, 0.22, 6.55], [-4.54, 3.55, 7.48], [-6.35, 5.38, 7.71], [-4.54, 1.16, 9.0], [-6.35, 2.98, 9.04], [-6.35, 6.21, 10.11], [-4.53, 4.4, 10.16], [-6.35, 2.11, 11.45], [-4.53, 0.29, 11.53], [-4.53, 3.54, 12.58], [-6.35, 5.35, 12.66], [-4.54, 1.16, 13.92], [-6.35, 2.97, 14.0], [-6.28, 6.26, 15.09], [-4.51, 4.37, 15.13], [-6.22, 2.11, 16.38], [-4.67, 0.74, 17.74], [-4.5, 3.71, 17.61], [-6.56, 5.16, 17.41], [-2.72, 1.91, 6.65], [-0.91, 0.22, 6.55], [-0.91, 3.55, 7.48], [-2.72, 5.38, 7.71], [-0.91, 1.16, 9.0], [-2.72, 2.98, 9.04], [-2.72, 6.21, 10.11], [-0.91, 4.4, 10.16], [-2.72, 2.11, 11.45], [-0.91, 0.29, 11.53], [-0.91, 3.54, 12.58], [-2.72, 5.34, 12.66], [-0.9, 1.16, 13.92], [-2.72, 2.93, 14.05], [-2.71, 6.29, 15.06], [-0.92, 4.37, 15.13], [-2.7, 2.11, 16.55], [-0.81, 0.73, 17.79], [-0.95, 3.78, 17.63], [-2.77, 5.53, 17.42], [-9.98, 1.91, 6.65], [-8.16, 0.22, 6.55], [-8.16, 3.55, 7.48], [-9.98, 5.38, 7.71], [-8.16, 1.16, 9.0], [-9.98, 2.98, 9.04], [-9.97, 6.21, 10.11], [-8.16, 4.4, 10.16], [-9.97, 2.11, 11.45], [-8.16, 0.29, 11.53], [-8.16, 3.54, 12.58], [-9.97, 5.35, 12.66], [-8.16, 1.15, 13.93], [-9.97, 2.97, 14.0], [-10.04, 6.26, 15.09], [-8.16, 4.4, 15.17], [-10.13, 2.1, 16.39], [-8.16, 0.42, 16.53], [-8.19, 3.15, 17.54], [-9.75, 5.2, 17.42], [-7.31, 2.46, 29.29], [-8.22, 0.83, 27.13], [-6.4, 0.83, 25.98], [-7.3, 2.46, 24.71], [-8.18, 0.84, 23.43], [-6.4, 0.86, 22.08], [-7.28, 2.44, 20.81], [-8.16, 0.85, 19.43], [-4.59, 0.83, 29.29], [-5.5, 5.71, 27.13], [-3.68, 5.71, 25.98], [-4.58, 0.83, 24.71], [-5.49, 5.71, 23.43], [-3.65, 5.69, 22.14], [-4.54, 0.85, 20.93], [-5.36, 5.69, 19.76], [-7.31, 5.71, 29.29], [-8.22, 4.08, 27.13], [-6.4, 4.08, 25.98], [-7.3, 5.71, 24.71], [-8.2, 4.09, 23.42], [-6.36, 4.08, 22.15], [-7.25, 5.8, 20.86], [-8.16, 4.18, 19.82], [-4.59, 4.08, 29.29], [-5.5, 2.46, 27.13], [-3.68, 2.46, 25.98], [-4.58, 4.08, 24.71], [-5.46, 2.46, 23.42], [-3.62, 2.44, 22.11], [-4.54, 4.04, 20.91], [-5.45, 2.45, 19.69], [-1.87, 2.46, 29.29], [-2.78, 0.83, 27.13], [-0.96, 0.83, 25.98], [-1.86, 2.46, 24.71], [-2.73, 0.82, 23.43], [-0.88, 0.82, 22.14], [-1.77, 2.41, 20.86], [-2.73, 0.8, 19.71], [-10.03, 0.83, 29.29], [-0.06, 5.71, 27.13], [-9.12, 5.71, 25.98], [-10.02, 0.83, 24.71], [-0.02, 5.7, 23.43], [-9.07, 5.77, 22.12], [-9.93, 0.83, 20.78], [-0.08, 5.69, 19.76], [-1.87, 5.71, 29.29], [-2.78, 4.08, 27.13], [-0.96, 4.08, 25.98], [-1.86, 5.71, 24.71], [-2.75, 4.08, 23.44], [-0.93, 4.06, 22.15], [-1.87, 5.67, 20.9], [-2.73, 3.99, 19.69], [-10.03, 4.08, 29.29], [-0.06, 2.46, 27.13], [-9.12, 2.46, 25.98], [-10.02, 4.08, 24.71], [-0.02, 2.44, 23.42], [-9.06, 2.43, 22.1], [-9.99, 4.09, 20.91], [-10.85, 2.48, 19.68]], "relaxed_positions_A": [[-6.35, 1.91, 6.65], [-4.53, 0.22, 6.55], [-4.54, 3.55, 7.48], [-6.35, 5.38, 7.71], [-4.54, 1.16, 9.0], [-6.35, 2.98, 9.04], [-6.35, 6.21, 10.11], [-4.53, 4.4, 10.16], [-6.35, 2.11, 11.45], [-4.53, 0.29, 11.53], [-4.53, 3.54, 12.58], [-6.35, 5.36, 12.67], [-4.54, 1.14, 13.93], [-6.35, 2.97, 14.01], [-6.29, 6.25, 15.12], [-4.51, 4.37, 15.16], [-6.2, 2.11, 16.41], [-4.67, 0.75, 17.83], [-4.48, 3.68, 17.65], [-6.54, 5.17, 17.46], [-2.72, 1.91, 6.65], [-0.91, 0.22, 6.55], [-0.91, 3.55, 7.48], [-2.72, 5.38, 7.71], [-0.91, 1.16, 9.0], [-2.72, 2.98, 9.04], [-2.72, 6.21, 10.11], [-0.91, 4.4, 10.16], [-2.72, 2.11, 11.45], [-0.91, 0.29, 11.53], [-0.91, 3.54, 12.58], [-2.72, 5.35, 12.66], [-0.9, 1.14, 13.92], [-2.72, 2.94, 14.05], [-2.72, 6.28, 15.09], [-0.93, 4.37, 15.17], [-2.72, 2.06, 16.5], [-0.81, 0.75, 17.83], [-0.97, 3.73, 17.66], [-2.77, 5.56, 17.46], [-9.98, 1.91, 6.65], [-8.16, 0.22, 6.55], [-8.16, 3.55, 7.48], [-9.98, 5.38, 7.71], [-8.16, 1.16, 9.0], [-9.98, 2.98, 9.04], [-9.97, 6.21, 10.11], [-8.16, 4.4, 10.16], [-9.97, 2.11, 11.45], [-8.16, 0.29, 11.53], [-8.16, 3.54, 12.58], [-9.97, 5.36, 12.67], [-8.16, 1.14, 13.93], [-9.98, 2.97, 14.02], [-10.03, 6.25, 15.13], [-8.16, 4.41, 15.17], [-10.15, 2.11, 16.41], [-8.16, 0.41, 16.57], [-8.18, 3.15, 17.56], [-9.78, 5.19, 17.46], [-7.29, 2.48, 29.42], [-8.2, 0.86, 27.27], [-6.38, 0.85, 26.11], [-7.28, 2.48, 24.84], [-8.17, 0.86, 23.54], [-6.38, 0.87, 22.19], [-7.27, 2.48, 20.93], [-8.15, 0.85, 19.63], [-4.57, 0.86, 29.42], [-5.48, 5.73, 27.27], [-3.66, 5.73, 26.11], [-4.56, 0.85, 24.84], [-5.46, 5.73, 23.54], [-3.63, 5.72, 22.23], [-4.53, 0.88, 21.02], [-5.36, 5.72, 19.84], [-7.29, 5.73, 29.42], [-8.2, 4.11, 27.27], [-6.38, 4.1, 26.11], [-7.28, 5.73, 24.84], [-8.18, 4.11, 23.54], [-6.36, 4.12, 22.23], [-7.24, 5.79, 20.97], [-8.15, 4.19, 19.87], [-4.57, 4.11, 29.42], [-5.48, 2.48, 27.27], [-3.66, 2.48, 26.11], [-4.56, 4.1, 24.84], [-5.45, 2.49, 23.54], [-3.63, 2.47, 22.21], [-4.53, 4.08, 21.0], [-5.44, 2.49, 19.78], [-1.85, 2.48, 29.42], [-2.76, 0.86, 27.27], [-0.94, 0.85, 26.11], [-1.84, 2.48, 24.84], [-2.72, 0.85, 23.54], [-0.9, 0.86, 22.22], [-1.78, 2.45, 20.96], [-2.72, 0.83, 19.8], [-10.01, 0.86, 29.42], [-0.04, 5.73, 27.27], [-9.1, 5.73, 26.11], [-10.0, 0.85, 24.84], [-0.01, 5.73, 23.54], [-9.07, 5.76, 22.22], [-9.94, 0.86, 20.91], [-0.06, 5.75, 19.84], [-1.85, 5.73, 29.42], [-2.76, 4.11, 27.27], [-0.94, 4.1, 26.11], [-1.84, 5.73, 24.84], [-2.73, 4.1, 23.55], [-0.9, 4.09, 22.22], [-1.86, 5.71, 20.99], [-2.72, 4.03, 19.79], [-10.01, 4.11, 29.42], [-0.04, 2.48, 27.27], [-9.1, 2.48, 26.11], [-10.0, 4.1, 24.84], [-0.01, 2.47, 23.54], [-9.06, 2.48, 22.19], [-9.98, 4.12, 20.98], [-10.87, 2.51, 19.76]], "largest_force_eV_per_A": 0.048}, "notes_on_the_results": {"warnings": ["The interface has rearranged, moving an atom of Si in TiSi by 1.4 Å. The work includes that, and another search could end elsewhere."]}, "run_times": ["structure search with the learned potential PET-MAD and D3 (124 atoms): 126 s on 16 vCPUs (AMD EPYC).", "r²SCAN+rVV10 relaxation of a slab in our DFT code, 3 runs (60 to 124 atoms): 52 to 322 s each on 16 vCPUs (AMD EPYC).", "r²SCAN+rVV10 single point of a slab in our DFT code, 3 runs (60 to 124 atoms): 45 to 228 s each on 16 vCPUs (AMD EPYC)."]}